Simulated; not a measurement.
{"material": "amorphous Hf₀.₉Tb₀.₁O₁.₉₅ on monolayer WSe₂", "family": "amorphous insulators on monolayer channels", "design": {"channel": "WSe2", "host": "Hf", "guest": "Tb", "share": 0.1, "nitrogen": 0}, "what": "band alignment of amorphous Hf₀.₉Tb₀.₁O₁.₉₅ and monolayer WSe₂, as the mean of 16 stacks", "method": "A stack is periodic, with one perfect trigonal prismatic sheet of 12 formula units between the two faces of a film of the insulator. The film was melted and quenched alone by the learned potential PET-MAD, with every mass set to 25 u, and four hydrogens on each face, which extra anions balance (two H₂O in an oxide). Restraints kept it within 21 Å, the anions apart, and each hydrogen on an anion near its face. That potential, with D3's dispersion, laid the sheet on the film and set the stack's height. Then r²SCAN+rVV10 relaxed its atoms for up to about eight steps at Γ, and r²SCAN at one other k-point lined up the sheet and the film's middle by the potentials at their atoms. The insulator's edges are medians over 6 cells of the glass alone, which PET-MAD quenched and r²SCAN relaxed. They are from PBE0 with 1/ε∞ of exact exchange, in one snapshot of PET-MAD's zero-point and 300 K vibrations. The sheet is cut from the 2H crystal, as r²SCAN+rVV10 relaxes that. Its edges are the free sheet's in HSE06, each moved as spin–orbit coupling moves r²SCAN's. The code is our DFT code, but for the crystal, the spin–orbit shifts and the glass's ε∞, which are VASP's. The optical permittivity is from r²SCAN in VASP.", "check_against_measurements": {"summary": "This method failed its check, against 20 barriers for holes by photoemission on MoS₂ and WS₂ of one or more layers. A change of insulator was 1.31 eV off (root mean square), where 0.5 was allowed and predicting no change gives 1.28. The values were 1.0 eV off, and the worst, one each of TiO₂ and ZnO, 2.5 eV. Three changes of channel on silica were 0.95 eV off, against 0.57. Six conduction edges by internal photoemission were from 0.4 eV too low to 1.4 eV too high. These figures are from before hydrogen was tethered to the anions in the melt. The channel's gap, which the barrier for electrons subtracts, is unchecked, as are the density, the permittivity and the bonds.", "properties": {}}, "known_limit": "Where our DFT code holds a lanthanide's 4f shell in the core, it uses pslibrary's PAW files with an added f projector. That projector was set by agreement with VASP, so a repeat in VASP isn't wholly independent.", "caveats": ["The barriers rest on the dipoles of the film's faces, which the potential and the assumed amount of hydrogen set, and the standard errors leave that out. The potential feels no long-range field, and nothing keeps a film unpolarised. So a stack's barriers are for the film's middle, between faces whose own can differ by 2 eV. An insulator that is grown on a sheet may meet it quite differently, and its screening of the sheet's gap isn't included.", "A stack has a gap if r²SCAN gives it over 0.3 eV at its one k-point. The others are averaged in, and the mean is unsound if they are the majority.", "The learned potential treated Tb as Y. DFT has Tb with its 4f shell in the core, so the edges leave out any 4f levels.", "By our own rule, a cell is partly crystallised if its cations' strongest Bragg peak is over half a perfect crystal's. Glassy ones have 0.15 to 0.4 of it, and some lie between.", "The hybrid's gaps of these glasses can miss those of real films by about 2 eV either way. Silica's is 9.9 eV against a measured 8.9 (Afanas'ev and Stesmans, 2000).", "The quick quench leaves defects in some films, such as molecules of water, or silicon with under four anions."], "percent_of_stacks_with_a_gap": 100.0, "channel_gap_ev": 1.763, "values": {"electron_barrier_ev": 1.515, "hole_barrier_ev": 2.712, "insulator_gap_ev": 5.99, "density_g_cm3": 9.005, "optical_permittivity": 4.143}, "standard_errors_of_sampling": {"electron_barrier_ev": 0.139, "hole_barrier_ev": 0.093, "insulator_gap_ev": 0.103, "density_g_cm3": 0.164, "optical_permittivity": 0.057}, "standard_deviation_between_stacks_ev": 0.341, "with_the_glass_edges_from": {"r2scan": {"electron_barrier_ev": 0.996, "hole_barrier_ev": 1.819}, "hse06": {"electron_barrier_ev": 1.367, "hole_barrier_ev": 2.505}, "dielectric_dependent_pbe0_at_rest": {"electron_barrier_ev": 1.726, "hole_barrier_ev": 2.825}}, "partly_crystallised_but_counted_with_the_rest": {"stacks": "0 of 16", "cells_of_the_glass": "1 of 6"}, "estimate_for_four_sheets": {"how": "No such stack was calculated. Four free sheets' edges are placed by the potentials at their outermost sheet's atoms, in the monolayer's line-up. They are from a 6×6 k-mesh, which can widen the gap by about 0.1 eV.", "electron_barrier_ev": 1.631, "hole_barrier_ev": 2.769, "channel_gap_ev": 1.59}, "definitions": "The barrier for holes is the channel's valence edge less the insulator's, and that for electrons is the insulator's conduction edge less the channel's. By our own rule, the glass's valence edge passes over one filled level for every 20 anions, which in oxides usually puts it 0.2 to 0.7 eV under the highest, and with nitrogen can put it further. Its conduction edge passes over up to as many empty levels that are spread over fewer than ten atoms.", "run_times": ["r²SCAN and HSE06 on the channel in our DFT code, 2 runs (3 to 12 atoms): 24 to 45 s each on 16 vCPUs (AMD EPYC, Intel Xeon).", "melt, quench and vibrations of the glass with PET-MAD, 6 runs (106 atoms): 984 to 2,112 s each on 4 vCPUs (AMD EPYC, Intel Xeon).", "r²SCAN relaxation of the glass in our DFT code, 6 runs (106 atoms): 110 to 734 s each on 16 vCPUs (AMD EPYC).", "levels of the glass in our DFT code, once with HSE06 and twice with dielectric-dependent PBE0, 6 runs (106 atoms): 487 to 1,004 s each on 16 vCPUs (AMD EPYC, Intel Xeon).", "melt and quench of the film with PET-MAD, 16 runs (130 atoms): 1,144 to 5,688 s each on 4 vCPUs (AMD EPYC, Intel Xeon).", "relaxation of the sheet on the film with PET-MAD and D3, 16 runs (166 atoms): 250 to 602 s each on 4 vCPUs (AMD EPYC, Intel Xeon).", "r²SCAN+rVV10 relaxation of the stack in our DFT code, 16 runs (166 atoms): 117 to 175 s each on 16 vCPUs (AMD EPYC, Intel Xeon)."]}